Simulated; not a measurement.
{"film": "amorphous In–Ga oxide (In:Ga = 2:1)", "atoms_in_a_cell": {"In": 48, "Ga": 24, "O": 108}, "method": "Plane-wave PAW calculations in our DFT code, on periodic amorphous cells of about 72 metal atoms, which a learned potential quenched and r²SCAN relaxed. The other methods are single points there, and the nuclei are at rest. DD-PBE0 has 1/ε∞ of exact exchange, and HISS is a double range-separated hybrid. DD-RSH-CAM has Thomas and Fermi's range here, counting the d shells, which isn't fitted to ε(q) as the published method's is. In the gaps that share is 0.259 and that range 1.28 Å⁻¹, while for ε∞ DD-PBE0's share is 1.11 over r²SCAN's ε∞ of the cell. The structures are from the one k-point (¼, ¼, ¼), and the levels and masses from a 2×2×2 mesh that includes Γ. Permittivities are by perturbation theory, with the field on a shifted 2×2×2 mesh. The middle of the smooth cutoff is at 540 eV, or 510 in the hybrids and 570 in TASK, and the ageing's trials were at 330.", "film's_making": "The film is modelled by 8 cubic, periodic and stoichiometric cells of 180 atoms, with no surface and no hydrogen of their own. A learned potential cooled each from a melt, at 10 K/ps from 1,900 to 700 K, at no pressure. r²SCAN relaxed the cells to zero pressure, though a cube keeps a shear stress of about 1 GPa, and aged them: it put a vacancy (neutral, and +2) or a proton at each O, or a hydride beside each metal atom, relaxed, undid that and relaxed again, and kept any form that was over 0.04 eV lower with no O–O or metal–metal bond. A wider search can still find lower ones. A sputtered or ALD film isn't made so, and its structure may differ.", "definitions": "The gap is from the highest filled level to the lowest empty one. The former is a localised tail state, so it isn't a Tauc gap. An edge's zero is the electrostatic potential within 0.5 Å of the O nuclei, less the free atom's, as a mean. It depends on the PAW datasets, so only changes between films in one method mean anything. Those aren't band offsets, since the zero moves with O's neighbours, as a core level does. The mass is the mean of three at the conduction band's minimum, with no carriers. The ions' part is harmonic and at fixed strain, and one soft mode can raise it greatly, so a film's is its cells' median. A metal atom is bonded to each O within 2.65 Å for In, 2.4 for Ga and 2.5 for Zn. The number of atoms that a state is spread over is the inverse of the sum of their shares' squares. Bragg strength is the mean of the three largest |⟨exp(ik·r)⟩|², and crystal-like atoms are counted by Steinhardt's q₆, each for the more ordered of the cations and the anions. A cell that passed 0.35 or 25% was dropped.", "known_errors": "In one cell of InGaZnO₄, Γ alone gave gaps within 0.05 eV (1.1%) of this mesh's in r²SCAN, TASK, HSE06, PBE0, DD-RSH-CAM and G₀W₀, and finer meshes raised r²SCAN's ε∞ by 0.4%. G₀W₀'s gap there, at Γ, was 21% wider from HSE06 than from r²SCAN. Before any ageing, eight cells of InGaZnO₄ that were three times as large had mean gaps at Γ 11 ± 4% narrower in r²SCAN and 7 ± 2% in HSE06 than eight of this size (with standard errors). So the gap isn't converged in size, probably since a larger cell holds a deeper tail state. In r²SCAN those cells were 1.3 ± 0.8% denser, and their mean bonds 0.1 to 0.2% longer. For ten cells drawn at random across the films, r²SCAN in VASP (at 600 eV, with its own PAW datasets) gave gaps at Γ 1.2 to 2.7% narrower than our DFT code's, and pressures of 0.8 to 1.1 GPa, which our DFT code's stiffnesses turn into 0.8 to 1.2% more volume. With harder datasets, at 750 eV and Γ alone, one of them had −0.6 GPa.", "lab_check": "Against measured films, r²SCAN's densities of InGaZnO₄, In₂O₃ and Ga₂O₃ were 2.3% off and the peaks of six bond lengths 0.9% (root mean squares), within our bars of 5 and 2%. Ten measured gaps, of eight compositions from In:Ga:Zn 1:0:1 to Ga₂O₃, were compared with the nearest of ours. On average HSE06's were 21% too narrow, which misses our bar of 15%, r²SCAN's 56%, TASK's 25% and those of G₀W₀ on r²SCAN 6%, while HISS's were 8% too wide, DD-PBE0's 9% and DD-RSH-CAM's 34%. A measured gap is an extrapolated onset, which leaves out the tail states that set these. HSE06's changes with composition were off by 18% of the measured changes (0.14 eV), within our bar of 50%. With no bar set, for InGaZnO₄ and Ga₂O₃ the root of DD-PBE0's ε∞ was 3 to 5% under the refractive index at 620 to 980 nm, and that ε∞ with the ions' part was 1 and 10% over the static permittivity. The masses and edges weren't checked.", "cell": 5, "structure_in_r²SCAN": {"cube's_side_Å": 13.2038, "positions_Å": ["In 1.237 5.935 11.635", "In 1.552 0.503 8.993", "In 0.811 9.173 4.245", "In 10.392 1.115 9.332", "In 6.227 4.495 7.802", "In 12.434 10.178 0.873", "In 10.062 4.192 2.198", "In 3.722 6.341 8.821", "In 8.846 6.580 7.424", "In 2.370 1.500 0.075", "In 4.809 13.121 2.874", "In 11.110 3.958 6.742", "In 3.562 4.399 5.934", "In 5.470 2.471 0.364", "In 4.061 5.531 0.056", "In 8.045 1.177 2.582", "In 11.811 6.125 9.237", "In 7.253 9.096 0.110", "In 1.639 11.107 11.195", "In 12.719 0.712 6.472", "In 0.347 6.471 6.228", "In 11.536 4.869 12.443", "In 4.516 0.102 11.027", "In 7.137 12.888 12.824", "In 7.228 11.944 8.817", "In 9.062 10.422 2.944", "In 2.453 12.129 6.134", "In 0.074 6.524 1.944", "In 0.094 3.853 4.146", "In 9.993 12.160 6.355", "In 4.110 8.183 11.492", "In 12.537 11.249 8.598", "In 2.991 6.808 3.606", "In 12.282 9.078 11.134", "In 7.132 1.714 10.075", "In 5.780 2.522 4.865", "In 10.311 7.456 1.074", "In 9.633 10.883 11.429", "In 9.025 2.466 12.683", "In 3.577 3.340 10.313", "In 5.530 9.554 3.703", "In 7.943 9.458 5.924", "In 10.453 12.634 1.102", "In 12.440 12.109 3.615", "In 8.881 4.445 9.863", "In 7.636 5.428 0.342", "In 10.583 6.581 4.474", "In 9.688 9.595 8.497", "Ga 11.195 9.357 5.556", "Ga 4.676 1.203 7.669", "Ga 11.951 13.078 11.517", "Ga 5.674 6.935 5.657", "Ga 6.399 6.163 10.581", "Ga 6.793 8.877 9.416", "Ga 8.030 4.614 4.881", "Ga 9.417 7.450 10.939", "Ga 7.858 7.465 2.994", "Ga 3.920 10.688 9.135", "Ga 4.694 10.860 0.562", "Ga 11.095 1.662 3.920", "Ga 2.814 3.717 2.704", "Ga 6.848 12.676 5.617", "Ga 2.093 0.842 3.749", "Ga 8.394 1.853 7.137", "Ga 3.126 9.040 6.402", "Ga 1.222 8.089 9.104", "Ga 5.581 5.173 2.750", "Ga 1.080 3.728 7.783", "Ga 12.285 2.014 1.012", "Ga 1.904 11.874 1.172", "Ga 0.221 2.647 11.188", "Ga 2.837 8.617 1.317", "O 11.203 10.268 7.186", "O 3.013 0.590 7.401", "O 4.910 1.701 9.468", "O 11.044 10.941 2.291", "O 8.290 3.454 1.155", "O 9.939 5.480 0.484", "O 5.083 11.167 2.348", "O 8.246 10.310 9.920", "O 5.742 10.440 9.093", "O 0.064 5.646 0.114", "O 8.797 5.679 3.441", "O 10.325 5.771 10.951", "O 11.411 5.965 2.635", "O 11.120 10.349 9.923", "O 5.049 12.417 12.901", "O 0.742 12.358 7.476", "O 11.782 0.630 2.504", "O 12.565 10.486 4.840", "O 5.074 4.840 9.716", "O 1.829 2.024 10.465", "O 3.299 9.888 10.680", "O 0.585 11.169 2.192", "O 7.576 3.029 5.903", "O 10.985 3.022 0.073", "O 6.373 0.645 4.188", "O 1.915 7.541 5.258", "O 7.601 7.832 10.838", "O 12.294 7.929 4.949", "O 6.185 0.904 1.562", "O 8.378 7.457 0.259", "O 8.465 11.048 7.325", "O 1.945 12.674 12.720", "O 9.463 2.413 3.492", "O 7.496 5.810 8.941", "O 8.337 0.576 8.678", "O 13.008 7.211 10.624", "O 6.566 12.887 10.642", "O 12.068 0.404 0.065", "O 6.666 10.939 4.989", "O 7.292 9.354 2.292", "O 2.837 4.576 11.895", "O 3.530 2.699 1.333", "O 4.090 8.376 2.661", "O 5.951 13.124 7.213", "O 3.755 5.351 2.142", "O 7.096 5.783 6.154", "O 2.653 7.967 7.862", "O 12.097 1.564 10.578", "O 2.428 7.101 10.312", "O 3.596 0.151 4.589", "O 2.904 10.364 0.725", "O 10.170 5.105 8.335", "O 3.881 3.252 4.209", "O 12.097 2.490 5.319", "O 2.687 0.125 2.042", "O 4.909 2.904 6.805", "O 5.298 9.398 12.884", "O 11.953 3.157 2.585", "O 11.222 11.281 12.739", "O 11.236 0.018 5.022", "O 2.613 4.319 8.608", "O 5.745 4.438 0.784", "O 6.943 1.835 12.174", "O 3.106 12.324 9.885", "O 5.293 7.665 9.669", "O 10.082 7.668 9.153", "O 1.464 2.475 3.257", "O 0.141 12.402 10.357", "O 11.308 12.960 7.889", "O 7.521 3.067 8.551", "O 1.423 5.197 3.124", "O 10.357 8.641 12.002", "O 2.852 7.390 13.147", "O 10.165 2.277 7.537", "O 6.650 3.962 3.646", "O 0.500 9.870 12.436", "O 12.195 8.178 1.108", "O 4.068 1.876 12.044", "O 9.666 10.426 4.953", "O 10.183 12.894 10.899", "O 7.678 8.449 7.786", "O 8.864 0.639 0.462", "O 5.396 6.623 12.134", "O 9.604 5.094 5.798", "O 7.559 4.926 11.502", "O 3.339 10.644 7.434", "O 4.718 5.887 4.430", "O 1.514 4.446 6.022", "O 4.732 8.553 5.618", "O 8.858 12.467 2.667", "O 0.846 13.160 4.776", "O 12.985 4.417 10.897", "O 9.589 8.230 2.950", "O 8.453 0.336 5.933", "O 4.652 5.832 7.023", "O 0.530 1.987 7.805", "O 8.103 10.999 12.933", "O 6.609 6.516 2.033", "O 0.568 2.483 13.090", "O 9.758 7.981 6.020", "O 1.442 8.081 2.490", "O 2.381 10.238 5.107", "O 6.988 8.034 4.590", "O 12.757 4.709 7.911", "O 12.182 5.247 5.253", "O 0.644 9.783 9.581", "O 9.227 2.529 10.622", "O 13.086 7.406 7.986"], "greatest_shear_stress_from_being_held_cubic_GPa": 0.7}, "network_in_r²SCAN": {"percent_of_atoms_by_their_number_of_bonds": {"In": {"4": 2, "5": 31, "6": 60, "7": 6}, "Ga": {"4": 42, "5": 54, "6": 4}, "O": {"3": 44, "4": 56}}, "bonds'_quartiles_Å": {"In–O": [2.117, 2.162, 2.24], "Ga–O": [1.854, 1.902, 1.956]}, "percent_of_linked_polyhedra_that_share": {"a corner": 68, "an edge": 32, "a face": 0}, "radius_of_a_cell's_widest_void_to_the_nuclei_Å": 2.5, "Bragg_strength": 0.24, "percent_of_crystal-like_atoms": 15, "mean_Bader_charges_e": {"In": 1.95, "Ga": 1.95, "O": -1.3}}, "edge_states_in_HSE06": {"highest_filled": {"atoms_that_it_is_spread_over": 8, "percent_on": {"In": 4, "Ga": 2, "O": 94}}, "lowest_empty": {"atoms_that_it_is_spread_over": 159, "percent_on": {"In": 36, "Ga": 11, "O": 53}}}, "warnings_on_these_values": ["permittivities: soft_polar_mode"], "values": {"gap, in eV": {"r²SCAN": 1.41, "TASK": 2.36, "HSE06": 2.38, "HISS": 3.32, "DD-PBE0": 3.16, "DD-RSH-CAM": 3.86, "G₀W₀ on r²SCAN": 2.7}, "valence edge against a reference at the O atoms, in eV": {"r²SCAN": -10.43, "TASK": -10.97, "HSE06": -11.14, "HISS": -12.16, "DD-PBE0": -11.61, "DD-RSH-CAM": -12.33}, "conduction edge against a reference at the O atoms, in eV": {"r²SCAN": -9.02, "TASK": -8.6, "HSE06": -8.75, "HISS": -8.84, "DD-PBE0": -8.45, "DD-RSH-CAM": -8.47}, "electron's effective mass, in m₀": {"r²SCAN": 0.214, "TASK": 0.266, "HSE06": 0.236}, "optical permittivity ε∞": {"r²SCAN": 4.21, "DD-PBE0": 3.85}, "ions' part of the static permittivity": {"r²SCAN": 10.6}, "density, in g/cm³": {"r²SCAN": 6.43}, "mean In–O bond, in Å": {"r²SCAN": 2.187}, "mean Ga–O bond, in Å": {"r²SCAN": 1.924}, "mean number of bonds of In": {"r²SCAN": 5.71}, "mean number of bonds of Ga": {"r²SCAN": 4.62}, "mean number of bonds of O": {"r²SCAN": 3.56}}, "ageing_in_r²SCAN": {"trials": 403, "of_which_lowered_the_cell": 1, "lower_forms_taken": 1, "each_cell's_fall_in_energy_eV": [0.11], "like_trials_afterwards_at_random_sites": 24, "falls_of_over_0.04_eV_in_those": []}, "note_on_the_runs": "A run of the ageing, or of its test, holds dozens to hundreds of relaxations, of which only the longest gives the steps and atoms below. A figure in a warning there is one run's.", "run_times": ["anneals by molecular dynamics, and relaxations with a learned potential, and not DFT, 7 runs (180 atoms): 178 to 1,066 s each on one shared H100.", "r²SCAN relaxation of the atoms and the volume, in our DFT code (180 atoms): 49 s on 16 vCPUs (AMD EPYC).", "r²SCAN relaxations that age the cell, in our DFT code, 2 runs (179 to 181 atoms): 378 to 1,212 s each on one H200.", "r²SCAN relaxation of the atoms and the volume, in our DFT code (180 atoms): 16 s on one H200.", "permittivities by perturbation theory, in r²SCAN and then DD-PBE0, in our DFT code (180 atoms): 202 s on one H200.", "single points in r²SCAN, TASK, HSE06, HISS, DD-PBE0, DD-RSH-CAM, with the search for lower states, in our DFT code (180 atoms): 206 s on one H200.", "G₀W₀ on r²SCAN, in our DFT code (180 atoms): 40 s on one H200.", "effective masses by perturbation theory, in r²SCAN, TASK and HSE06, in our DFT code (180 atoms): 32 s on one H200.", "r²SCAN relaxations that test the cell's ageing, in our DFT code (179 atoms): 103 s on one H200."]}